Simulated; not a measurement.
{"material": "amorphous SiO₂/largely crystalline HfO₂ with an oxide layer of 75% Ga and 25% Tl", "family": "dipole layers between amorphous silica and largely crystalline hafnia", "design": {"dopant": "Tl", "codopant": "Ga", "share": 75}, "added_cations_1e14_per_cm2": {"Ga": 5.44, "Tl": 1.81}, "method": "Learned potentials made this structure. NEP89 quenched the two films, and PET-MAD relaxed them, and then, with every mass set to 25 u, melted the middle of the stack at 5000 K, held it at 3200 K for 4.5 ps, cooled it to 1400 K in 9 ps and then to 100 K, and relaxed it. r²SCAN at 500 eV (PAW, Γ point, dipole correction) then relaxed it for up to 12 steps, towards 0.12 eV/Å. Atoms tagged 0 stayed where the potentials put them, and those tagged 2 moved as one body. The undoped stacks' and crystalline oxides' values were calculated beforehand in the DFT code, with the same PAW files. A threshold shift is the vacuum step of a blank, which is the same stack with a layer of HfO₂, less this stack's.", "check_against_measurements": "This method missed its check: for six elements, differences between mean shifts were 0.32 V off, where 0.25 was allowed and predicting no change gives 0.44. That supports a large change's direction, and not its size. The other quantities are unchecked. No measured shift was compared for Ga. No measured shift was compared for Tl.", "limits": "There is no silicon channel, gate metal or fixed charge, and the layer was put at the interface by hand. The potentials have no explicit long-range electrostatics. PET-MAD's energies favour large dipoles more than r²SCAN's do, so it probably exaggerates differences between layers. The slab's free faces can set its gap. The melt's height is fixed by an assumed volume for each oxide, which the added thickness mostly repeats.", "note": "This is one small glass. Its step scatters from glass to glass by 0.6 to 1.2 V, depending on the layer, so only the mean of many is a prediction. A state's shares are as the DFT code divides it among the atoms, and another division would give other shares.", "zero_of_the_shifts": "The blank only adds HfO₂ to HfO₂, which should shift nothing, yet its vacuum step lies 0.26 ± 0.05 V from that of the stack with no layer, for an unknown cause. So the zero of these shifts is unsure by about that much, and those from the blank were mostly more negative than the measured ones.", "threshold_shift_of_all_cells_V": {"mean": -0.435, "standard_error": 0.077, "cells": 125, "mean_from_the_stack_with_no_layer": -0.174}, "r2SCAN": {"vacuum_step_hafnia_less_silica_eV": -1.634, "slab_gap_eV": 4.195, "highest_filled_state_shares": {"O": 0.7, "Si": 0.02, "Hf": 0.03, "Ga": 0.01, "Tl": 0.25}, "lowest_empty_state_shares": {"O": 0.53, "Si": 0.01, "Hf": 0.2, "Ga": 0.24, "Tl": 0.02}, "threshold_shift_V": -0.272, "largest_force_left_eV_per_angstrom": 0.034, "dopants": {"Ga": {"effective_coordination_number": 3.96, "oxygen_bond_angstrom": 1.857, "share_of_its_oxygens_on_Si": 0.32, "share_of_its_oxygens_on_Hf": 0.58}, "Tl": {"effective_coordination_number": 4.66, "oxygen_bond_angstrom": 2.795, "share_of_its_oxygens_on_Si": 0.44, "share_of_its_oxygens_on_Hf": 0.56}}, "Si_O_Si_bridges": 44, "oxygens_on_one_Si": 8, "O_O_bonds": 0}, "structure_from_the_learned_potentials": {"cell_angstrom": [10.5, 10.5, 29.0], "elements": "O O O O O Si O Si O O O O Si O Si O Si O Si O O O O Si O Si Si Si O Si O O O Si O Si Si O Si Si O O Si O O Si O Si O O O O O O O Si Si O O O O Si O O O O O O Si O O Si O Hf O O O O Hf Hf O O Hf O O Hf O O Hf O Hf O O O O O Hf O Hf O O O O O O O Hf O O O Hf Hf Hf O O Hf O Hf Hf O O O Hf Hf Hf O O O O O O Hf Hf Hf O O Hf O O O O O O Hf O O O Ga Ga O O O Ga Ga Ga O Tl Ga O Tl O O", "tags": "000101110101011001100000000101101110000000101101110011000101111110111101122221211211221121212222121122221221211221121212221111222112111211111212111111111111111111", "positions_angstrom": [[1.98, 3.914, 8.041], [7.871, 2.614, 8.159], [5.545, 5.747, 6.663], [6.118, 8.294, 10.795], [4.013, 0.08, 6.083], [2.186, 1.882, 12.012], [3.74, 4.98, 10.753], [0.865, 4.677, 11.74], [9.98, 6.447, 5.282], [8.686, 2.397, 12.924], [4.756, 4.007, 8.431], [4.801, 9.936, 12.166], [0.583, 4.335, 8.771], [6.676, 10.321, 9.857], [3.498, 8.936, 11.857], [0.914, 9.46, 9.021], [7.845, 2.907, 6.544], [1.204, 3.111, 11.708], [2.207, 10.305, 9.598], [8.814, 4.104, 6.023], [8.344, 1.584, 5.709], [6.611, 7.559, 8.34], [1.002, 4.284, 5.628], [5.262, 9.753, 6.699], [1.362, 9.98, 6.507], [8.335, 0.04, 6.231], [10.143, 5.045, 6.122], [8.722, 1.027, 12.013], [5.351, 8.254, 6.076], [8.741, 4.009, 13.246], [9.968, 0.116, 12.335], [2.798, 0.661, 8.335], [10.035, 4.78, 12.651], [6.246, 9.863, 11.393], [3.296, 3.748, 15.002], [9.176, 7.733, 5.92], [5.084, 4.227, 6.862], [10.095, 8.07, 7.217], [2.203, 3.553, 6.453], [0.196, 9.522, 7.572], [6.27, 3.27, 6.294], [4.989, 9.603, 8.286], [4.578, 4.735, 14.868], [9.394, 0.018, 7.486], [8.709, 1.442, 10.453], [5.026, 4.431, 9.956], [2.123, 1.965, 6.148], [3.552, 5.824, 12.149], [7.43, 4.714, 12.582], [5.898, 3.829, 15.144], [6.756, 10.362, 6.57], [8.835, 9.25, 5.302], [3.868, 7.374, 11.976], [1.981, 5.573, 12.495], [10.26, 2.956, 8.944], [2.582, 0.539, 6.736], [6.294, 7.138, 6.793], [3.17, 9.201, 10.27], [7.734, 7.048, 6.112], [4.648, 5.971, 15.968], [8.441, 4.043, 10.311], [7.066, 4.442, 11.041], [6.228, 5.557, 10.191], [4.519, 5.335, 13.358], [1.921, 0.873, 10.782], [10.331, 5.324, 7.724], [5.904, 3.29, 10.78], [0.73, 5.118, 10.182], [8.78, 2.697, 9.473], [7.352, 0.115, 12.342], [3.7, 4.014, 6.045], [6.117, 8.858, 9.236], [8.852, 4.808, 19.692], [1.797, 7.269, 22.191], [5.295, 0.586, 23.718], [0.047, 0.899, 21.892], [5.294, 3.393, 23.656], [1.697, 4.784, 19.94], [8.798, 2.019, 22.186], [5.334, 1.08, 18.525], [1.888, 0.138, 16.352], [1.795, 0.586, 23.714], [3.494, 3.77, 19.614], [10.4, 9.304, 14.753], [5.298, 8.646, 23.664], [5.298, 7.27, 22.195], [7.095, 7.482, 18.157], [4.609, 1.186, 15.347], [3.548, 9.934, 23.29], [1.841, 7.511, 19.903], [0.048, 9.936, 23.288], [4.061, 7.766, 17.885], [3.546, 0.9, 21.898], [8.797, 5.833, 23.716], [5.292, 5.832, 23.718], [7.051, 8.678, 21.713], [1.971, 1.026, 18.297], [0.046, 6.152, 21.896], [8.859, 0.917, 18.17], [5.274, 7.48, 20.028], [1.795, 5.832, 23.712], [3.546, 6.153, 21.896], [1.793, 3.393, 23.651], [7.046, 6.154, 21.903], [5.29, 10.065, 19.933], [3.54, 3.422, 21.701], [0.044, 4.682, 23.28], [1.798, 9.976, 19.53], [0.046, 8.673, 21.71], [1.804, 1.284, 13.534], [0.08, 3.553, 19.516], [3.543, 4.683, 23.282], [5.295, 2.018, 22.189], [0.182, 1.977, 18.128], [0.336, 4.636, 17.802], [7.048, 9.936, 23.294], [5.408, 4.809, 19.682], [1.795, 2.018, 22.182], [7.066, 8.949, 19.61], [1.8, 8.644, 23.66], [8.795, 3.394, 23.655], [0.042, 3.424, 21.698], [1.554, 6.114, 18.329], [7.467, 3.514, 16.241], [10.445, 8.768, 19.556], [2.23, 9.187, 12.782], [7.045, 3.427, 21.703], [7.047, 0.904, 21.904], [8.798, 8.645, 23.668], [8.709, 7.562, 20.14], [3.836, 10.321, 17.905], [7.045, 4.683, 23.287], [7.111, 3.694, 19.606], [3.637, 8.869, 19.543], [8.839, 10.032, 19.797], [8.801, 0.587, 23.715], [5.375, 6.246, 18.258], [1.837, 2.273, 20.038], [5.323, 2.306, 20.114], [3.574, 2.328, 18.16], [8.733, 2.251, 19.859], [3.555, 8.676, 21.708], [10.222, 7.186, 18.237], [8.798, 7.272, 22.196], [6.707, 2.54, 17.988], [3.442, 5.269, 18.187], [1.738, 7.485, 16.585], [0.749, 9.112, 16.308], [8.591, 6.338, 18.621], [10.223, 9.833, 17.722], [8.502, 1.776, 16.358], [7.0, 10.416, 18.064], [3.645, 2.126, 14.167], [3.531, 7.453, 16.085], [3.686, 10.286, 15.948], [3.698, 2.337, 12.351], [0.67, 3.266, 15.587], [0.83, 10.126, 13.415], [8.721, 4.226, 14.844], [7.782, 9.884, 15.007], [7.269, 5.009, 17.693], [4.128, 8.788, 15.105]]}, "structure_after_r2SCAN": {"cell_angstrom": [10.5, 10.5, 29.0], "elements": "O O O O O Si O Si O O O O Si O Si O Si O Si O O O O Si O Si Si Si O Si O O O Si O Si Si O Si Si O O Si O O Si O Si O O O O O O O Si Si O O O O Si O O O O O O Si O O Si O Hf O O O O Hf Hf O O Hf O O Hf O O Hf O Hf O O O O O Hf O Hf O O O O O O O Hf O O O Hf Hf Hf O O Hf O Hf Hf O O O Hf Hf Hf O O O O O O Hf Hf Hf O O Hf O O O O O O Hf O O O Ga Ga O O O Ga Ga Ga O Tl Ga O Tl O O", "tags": "000101110101011001100000000101101110000000101101110011000101111110111101122221211211221121212222121122221221211221121212221111222112111211111212111111111111111111", "positions_angstrom": [[1.98, 3.914, 8.041], [7.871, 2.614, 8.159], [5.545, 5.747, 6.663], [6.142, 8.259, 10.78], [4.013, 0.08, 6.083], [2.179, 1.752, 12.036], [3.671, 4.841, 10.74], [0.833, 4.583, 11.784], [9.98, 6.447, 5.282], [8.623, 2.315, 12.887], [4.756, 4.007, 8.431], [4.768, 9.81, 12.193], [0.583, 4.335, 8.771], [6.604, 10.331, 9.883], [3.488, 8.804, 11.802], [0.914, 9.46, 9.021], [7.845, 2.907, 6.544], [1.235, 3.03, 11.811], [2.219, 10.276, 9.581], [8.814, 4.104, 6.023], [8.344, 1.584, 5.709], [6.611, 7.559, 8.34], [1.002, 4.284, 5.628], [5.262, 9.753, 6.699], [1.362, 9.98, 6.507], [8.335, 0.04, 6.231], [10.143, 5.045, 6.122], [8.683, 0.951, 11.983], [5.351, 8.254, 6.076], [8.684, 3.908, 13.263], [9.913, 0.035, 12.339], [2.798, 0.661, 8.335], [10.001, 4.669, 12.703], [6.202, 9.816, 11.399], [3.217, 3.426, 14.919], [9.176, 7.733, 5.92], [5.084, 4.227, 6.862], [10.095, 8.07, 7.217], [2.203, 3.553, 6.453], [0.196, 9.522, 7.572], [6.27, 3.27, 6.294], [4.989, 9.603, 8.286], [4.511, 4.376, 14.73], [9.394, 0.018, 7.486], [8.716, 1.382, 10.426], [4.999, 4.363, 9.969], [2.123, 1.965, 6.148], [3.498, 5.713, 12.114], [7.397, 4.663, 12.606], [5.796, 3.384, 14.871], [6.756, 10.362, 6.57], [8.835, 9.25, 5.302], [3.882, 7.241, 11.881], [1.934, 5.524, 12.508], [10.26, 2.956, 8.944], [2.582, 0.539, 6.736], [6.294, 7.138, 6.793], [3.198, 9.161, 10.226], [7.734, 7.048, 6.112], [4.629, 5.541, 15.896], [8.411, 3.984, 10.341], [7.033, 4.383, 11.062], [6.176, 5.506, 10.244], [4.438, 5.158, 13.314], [1.874, 0.809, 10.771], [10.331, 5.324, 7.724], [5.879, 3.224, 10.789], [0.705, 5.04, 10.226], [8.783, 2.666, 9.471], [7.319, 0.042, 12.346], [3.7, 4.014, 6.045], [6.107, 8.853, 9.233], [8.687, 4.234, 19.522], [1.633, 6.69, 22.006], [5.13, 0.007, 23.534], [-0.118, 0.32, 21.708], [5.129, 2.814, 23.472], [1.53, 4.224, 19.767], [8.633, 1.44, 22.001], [5.17, 0.53, 18.301], [1.716, -0.345, 16.152], [1.63, 0.007, 23.529], [3.335, 3.218, 19.436], [10.333, 8.877, 14.526], [5.134, 8.067, 23.48], [5.134, 6.691, 22.01], [6.94, 6.942, 17.993], [4.501, 0.751, 15.367], [3.383, 9.356, 23.105], [1.676, 6.942, 19.724], [-0.116, 9.358, 23.104], [3.914, 7.233, 17.749], [3.382, 0.321, 21.714], [8.633, 5.255, 23.531], [5.128, 5.253, 23.534], [6.886, 8.099, 21.529], [1.816, 0.476, 18.136], [-0.118, 5.573, 21.712], [8.728, 0.334, 17.968], [5.116, 6.922, 19.864], [1.631, 5.254, 23.527], [3.382, 5.574, 21.711], [1.629, 2.814, 23.466], [6.882, 5.575, 21.718], [5.13, 9.51, 19.732], [3.376, 2.844, 21.516], [-0.12, 4.103, 23.096], [1.615, 9.411, 19.346], [-0.118, 8.094, 21.526], [1.79, 1.05, 13.512], [-0.089, 2.986, 19.334], [3.378, 4.104, 23.098], [5.131, 1.44, 22.005], [0.025, 1.4, 17.961], [0.193, 4.059, 17.636], [6.884, 9.357, 23.11], [5.238, 4.243, 19.52], [1.631, 1.439, 21.998], [6.905, 8.408, 19.429], [1.636, 8.065, 23.475], [8.631, 2.816, 23.47], [-0.123, 2.845, 21.513], [1.404, 5.544, 18.157], [7.303, 3.013, 16.065], [10.293, 8.188, 19.368], [2.184, 9.007, 12.684], [6.88, 2.848, 21.519], [6.882, 0.325, 21.72], [8.634, 8.066, 23.483], [8.549, 6.99, 19.96], [3.642, 9.77, 17.734], [6.88, 4.105, 23.103], [6.933, 3.114, 19.414], [3.471, 8.325, 19.381], [8.7, 9.461, 19.604], [8.637, 0.008, 23.531], [5.224, 5.698, 18.112], [1.674, 1.707, 19.864], [5.183, 1.721, 19.921], [3.396, 1.787, 17.993], [8.543, 1.671, 19.642], [3.391, 8.098, 21.524], [10.068, 6.597, 18.066], [8.634, 6.693, 22.011], [6.45, 2.047, 17.747], [3.289, 4.715, 18.013], [1.612, 6.978, 16.427], [0.628, 8.584, 16.101], [8.43, 5.772, 18.449], [10.052, 9.234, 17.504], [8.366, 1.308, 16.198], [6.855, 9.889, 17.886], [3.66, 1.79, 14.168], [3.42, 6.978, 15.961], [3.514, 9.813, 15.764], [3.717, 2.107, 12.365], [0.476, 2.724, 15.428], [0.777, 9.908, 13.334], [8.616, 3.988, 14.876], [7.8, 9.223, 14.751], [7.11, 4.463, 17.55], [3.956, 8.31, 14.939]]}, "run_times": ["melt and quench of 2 cells with the learned potential PET-MAD, 64 runs (162 atoms): 3,101 to 7,456 s each on 4 vCPUs (AMD EPYC, Intel Xeon).", "r²SCAN relaxation, 126 runs (162 atoms): 112 to 1,014 s each on 16 vCPUs (AMD EPYC, Intel Xeon).", "HSE06 single point, 4 runs (162 atoms): 435 to 557 s each on 16 vCPUs (AMD EPYC)."]}